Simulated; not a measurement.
{"formula": "TlMn(SO4)2", "space_group": "P-1", "property": "magnetic ordering temperature, exchange couplings and magnons", "method": {"name": "r²SCAN+U (U = 1.7 eV on Mn) fit to collinear orders' energies, with a classical Monte Carlo", "program": "The DFT code and UppASD 6.0.2", "known_error": "On oxides and fluorides with a U it was mostly too low, and came within a quarter of the measured ordering temperature for 7 of 9 in our first test but only 1 of 11 in a second, where it gave 0.1 to 2 times the measured one, and it was far too high for a ferromagnetic iodide."}, "notes": ["The couplings are from the energies of collinear orders, with the relaxed crystal held. 14 runs were made, in cells of up to 24 atoms. The k-meshes have 30 to 36 points.", "The magnons are from linear spin-wave theory without anisotropy.", "The Curie–Weiss temperature is much rougher than an ordering temperature, and can have the wrong sign where couplings compete.", "A coupling's neighbours are the number of such pairs that an atom of its first site has, on average.", "With the same couplings, quantum spins S would have mean-field and Curie–Weiss temperatures (S + 1)/S times as large as these classical ones.", "With a U the couplings and magnons may still be too strong. Classical spins order too low, which can hide that in the temperature.", "The values leave out spin–orbit coupling.", "The remaining notes are on the crystal's structure and ground state.", "In our tests on oxides, the gap in r²SCAN with a U missed measured ones by 0.5 eV on average, and was about as often too wide as too narrow.", "r²SCAN+U can choose the wrong magnetic order, or give one to a crystal that really has none."], "caution": "Some of these results are doubtful; see the notes after them.", "values": {"neel_temperature_K": 8.2, "mean_field_temperature_K": 18, "curie_weiss_temperature_K": 2.2, "model_keeps_the_order": true, "magnon_bandwidth_meV": 3.7, "fastest_magnon_speed_km_per_s": 0.98, "slowest_magnon_speed_km_per_s": 0.07, "mean_spins_with_what_they_induce_μB": {"Mn": 4.0}, "chief_couplings": [{"pair": "Mn–Mn", "distance_Å": 4.72, "neighbours": 2, "spins": "parallel", "J_meV": 1.31}, {"pair": "Mn–Mn", "distance_Å": 4.85, "neighbours": 2, "spins": "opposed", "J_meV": -0.03}, {"pair": "Mn–Mn", "distance_Å": 4.9, "neighbours": 2, "spins": "opposed", "J_meV": -1.01}, {"pair": "Mn–Mn", "distance_Å": 8.72, "neighbours": 2, "spins": "parallel", "J_meV": 0.01}, {"pair": "Mn–Mn", "distance_Å": 8.89, "neighbours": 2, "spins": "opposed", "J_meV": 0.0}]}, "structure": {"cell": {"a": 4.719, "b": 4.847, "c": 8.713, "alpha": 76.08, "beta": 74.44, "gamma": 61.67}, "sites": [["Tl", "1a", 0, 0, 0], ["Mn", "1h", 0.5, 0.5, 0.5], ["S", "2i", 0.2223, 0.245, 0.296], ["O", "2i", 0.1026, 0.5027, 0.639], ["O", "2i", 0.2291, 0.9319, 0.3471], ["O", "2i", 0.2835, 0.3174, 0.1215], ["O", "2i", 0.4819, 0.2565, 0.3599]], "relaxed_in": "r²SCAN+U (U = 1.7 eV on Mn)", "starting_structure": "a guess, made by putting other elements into another crystal's structure, and relaxing or resizing it with learned potentials"}, "ground_state": {"method": "r²SCAN+U", "program": "dft", "energy_above_hull_meV_per_atom": 0, "magnetic_order": "antiferromagnetic"}, "notes_on_the_results": {"notes": ["They are fitted to E = −Σ J e·e over pairs of unit vectors, so a positive J favours parallel spins. There are 6 couplings, out to 8.9 Å, which take in those of longer bonds. Of the couplings, 1 is too small to tell from none, and taken as none. The fit has no separate term for 3 bonds within that reach, the shortest at 8.21 Å, so their couplings are either missing or taken in by others. The fit misses the energies by 0.00 meV per spin, where those energies span 4.6 meV per spin.", "All of one atom's couplings add up to: Mn +4.70 meV. In such a sum each counts as positive where it favours this order. In the model, parallel spins lie 2.1 meV per spin above this order, with the structure held.", "In the model this order is stable against every small turn, so no spiral, canting or other order lies lower.", "In one direction its order has next to no stiffness, since its layers or chains are hardly coupled or since couplings cancel, and a lone layer or chain of such spins never quite orders. So the Monte Carlo's figure is only an estimate: the temperature at which the order spreads across the finite sample that was simulated, or across one of its layers. Whether and where the real crystal orders would depend on its anisotropy and on quantum fluctuations, which are left out."]}, "run_times": {"this_property": ["r²SCAN+U single point, 14 runs (24 atoms, spin-polarised): from 5 s (36 k-points) to 29 s (32 k-points) on 16 vCPUs, summing to 2.8 min.", "UppASD, classical Heisenberg Monte Carlo temperature scan with the model's ground state and spin waves (2 spins and 10 couplings per cell, supercells of some thousands of spins): 21 s on 16 vCPUs (AMD EPYC).", "Together these used 50 vCPU-minutes."]}}